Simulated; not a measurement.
{"formula": "Ho3YIn4Te8", "space_group": "R-3m", "property": "band gap", "method": {"name": "HSE06, without phonons or spin–orbit coupling", "program": "our DFT code", "known_error": "We have no test on a narrow gap among heavy atoms with 4f electrons in the core, and in our tests on 56 compounds of Tl, Pb or Bi, HSE06 without spin–orbit coupling missed the measured gap by 0.5 eV on average, and was usually too wide."}, "notes": ["Whether the gap is direct is left open, since the calculated cell is nearly 4 copies of a smaller one, whose bands it folds together.", "Spin–orbit coupling, which is left out, may narrow or close this gap.", "In our tests on 257 tellurides, it took 0.2 eV off the gap in the median, and up to 0.6.", "Real 4f levels can lie within the gap, and absorb light below it.", "The remaining notes are on the crystal's structure and ground state.", "Ho is calculated as trivalent, with its 4f electrons held in the core, so their moment and levels are left out. Its PAW file is pslibrary's, regenerated with an added f projector that was set by agreement with VASP.", "The ground state's values with spin–orbit coupling are our DFT code's without it, plus the changes that VASP finds in r²SCAN, since our DFT code can't add it with our PAW files that hold 4f electrons in the core."], "caution": "The crystal's structure or ground state is in some doubt; see the notes after the results.", "values": {"band_gap_eV": 0.18, "gap_type": null, "least_direct_gap_eV": null, "band_gap_with_spin_orbit_eV": null}, "structure": {"cell": {"a": 8.709, "c": 24.065}, "sites": [["Ho", "9d", 0.5, 0, 0.5], ["Y", "3b", 0, 0, 0.5], ["In", "3a", 0, 0, 0], ["In", "9e", 0.5, 0, 0], ["Te", "6c", 0, 0, 0.2398], ["Te", "18h", 0.1658, 0.8342, 0.0932]], "relaxed_in": "r²SCAN+rVV10", "starting_structure": "a calculated one from the Alexandria database"}, "ground_state": {"method": "r²SCAN+rVV10", "program": "our DFT code", "energy_above_hull_meV_per_atom": 21, "band_gap_eV": 0.0, "band_gap_with_spin_orbit_eV": 0.0, "magnetic_order_without_4f_moments": "none"}, "notes_on_the_results": {"notes": ["The gap with spin–orbit coupling isn't calculated, since our PAW files with 4f electrons in the core are only scalar-relativistic. The change that VASP finds in the ground state's gap can't stand in for it, since that gap is closed or may be inverted.", "The remaining notes are on the crystal's structure and ground state.", "The ground state's bands, in r²SCAN+rVV10, touch or overlap only slightly, and that functional can close a real gap."]}, "run_times": {"this_property": ["Our DFT code, HSE06 single point with band energies, 3 runs (16 atoms, 3×3×3 k-mesh, bands at 3 k-points): 2.9 to 3.9 min each on 16 vCPUs (Intel Xeon), summing to 10 min."]}}